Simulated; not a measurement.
{"formula": "CrMn6SnN2", "space_group": "P4/mmm", "property": "relaxed structure and formation energy", "method": {"name": "r²SCAN", "program": "dft", "known_error": "On magnetic metals in our tests, it missed measured formation enthalpies by 0.08 eV per atom and volumes by 2% on average. Its competing phases and elements may have used any of our builds. Put on one zero, their energies agreed within 0.13 meV per atom in nine of ten, but about one magnetic run in fifty ended in another state."}, "notes": ["A learned potential took the relaxation's first steps, and DFT finished it. No distortion of lower symmetry was looked for, except any that an order of spins or orbitals brings, so the crystal may be unstable against one.", "The values with spin–orbit coupling rest on a further run, with no atom moved and the spins started along c. All the others leave it out.", "The hull is built from a list of measured and predicted phases of these elements, in the same method. Most of those were relaxed by a learned potential and then loosely by DFT, which in a few left the potential's cell as it was.", "In our tests the cohesive energies of 22 transition metals missed by 0.4 eV per atom on average, and a compound carries its elements' errors in proportion.", "The states at the Fermi level are averaged over about 0.1 eV.", "A label such as Mn1 counts that element's sites, in the structure's order.", "Our list of phases has no other structure of this formula, so none was compared.", "r²SCAN can give a metal moments that are too large, or that the real one lacks, and can choose the wrong order.", "r²SCAN's large moments on Mn made several metals' volumes over 5% too large in our tests."], "values": {"formation_energy_eV_per_atom": -0.309, "energy_above_hull_meV_per_atom": 37, "cohesive_energy_eV_per_atom": 3.88, "band_gap_eV": 0.0, "states_at_fermi_level_per_eV_per_atom": 0.43, "unenhanced_sommerfeld_coefficient_mJ_per_K2_per_mol_of_atoms": 1.02, "density_g_per_cm3": 6.66, "volume_Å3_per_atom": 13.17, "magnetic_order": "ferrimagnetic", "kind_of_order_is_decided_in_this_method": true, "net_moment_μB_per_formula_unit": 4.56, "formation_energy_with_spin_orbit_eV_per_atom": -0.309, "band_gap_with_spin_orbit_eV": 0.0, "states_at_fermi_level_with_spin_orbit_per_eV_per_atom": 0.44, "dimensions_of_bonding": 3, "is_polar": false, "nearest_neighbours_Å": {"Cr–N": 1.98, "Mn–N": 1.99, "Mn–Mn": 2.8, "Mn–Sn": 2.88}, "neighbours": {"Cr": "2 N at 1.98 Å (180° apart) and 12 Mn (8 at 2.80 and 4 at 2.88 Å)", "Mn1": "2 N at 1.99 Å (180° apart), 4 Sn at 2.88 Å and 8 Mn at 2.88 Å", "Mn2": "8 Mn at 2.80 Å and 4 Cr at 2.88 Å [cuboctahedron]", "Mn3": "2 N at 2.04 Å (177° apart), 2 Cr at 2.80 Å, 8 Mn (2 at 2.80 and 6 at 2.88 Å) and 2 Sn at 2.88 Å", "Sn": "12 Mn at 2.88 Å [cuboctahedron]", "N": "1 Cr at 1.98 Å and 5 Mn (1 at 1.99 and 4 at 2.04 Å) [NCrMn₅ octahedron]"}, "lowest_mixture_of_other_formulas": [{"formula": "Mn4N", "space_group": "Pm-3m", "share_of_atoms": 0.375, "formation_energy_eV_per_atom": -0.31, "structure_is_from": "the Materials Project"}, {"formula": "Mn3Sn", "space_group": "Pm-3m", "share_of_atoms": 0.3, "formation_energy_eV_per_atom": -0.056, "structure_is_by_analogy": true}, {"formula": "CrN", "space_group": "Fm-3m", "share_of_atoms": 0.2, "formation_energy_eV_per_atom": -0.862, "structure_is_from": "the Materials Project"}, {"formula": "Mn3SnN", "space_group": "Pm-3m", "share_of_atoms": 0.125, "formation_energy_eV_per_atom": -0.331, "structure_is_from": "the Materials Project"}], "energy_above_that_mixture_meV_per_atom": 37}, "structure": {"cell": {"a": 4.074, "c": 7.934}, "sites": [["Cr", "1a", 0, 0, 0], ["Mn", "1b", 0, 0, 0.5], ["Mn", "1c", 0.5, 0.5, 0], ["Mn", "4i", 0, 0.5, 0.243], ["Sn", "1d", 0.5, 0.5, 0.5], ["N", "2g", 0, 0, 0.2498]], "relaxed_in": "r²SCAN", "before_relaxation": {"source": "a calculated one, made by putting other elements into a structure from the Materials Project or the Crystallography Open Database and relaxing it with the learned potential PET-OMat", "space_group": "P4/mmm", "cell": {"a": 3.8, "c": 7.807}, "sites": [["Cr", "1a", 0, 0, 0], ["Mn", "1b", 0, 0, 0.5], ["Mn", "1c", 0.5, 0.5, 0], ["Mn", "4i", 0, 0.5, 0.2254], ["Sn", "1d", 0.5, 0.5, 0.5], ["N", "2g", 0, 0, 0.2481]]}}, "notes_on_the_results": {"notes": ["The formation energy is relative to antiferromagnetic bcc Cr, antiferromagnetic δ-Mn (lower in r²SCAN than its usual form), grey Sn and N₂ molecules.", "The Mn₃Sn in the mixture lies 17 meV per atom below a measured form, which is in space group P6_3/mmc (COD 1522909).", "In its magnetic order, a distortion strains the crystal by up to 1.4% and shifts atoms by up to 0.06 Å, which is averaged out in the structure that is given. Before that averaging, half of Mn3 has 2 N at 2.07 Å and half has 2 N at 2.01 Å."]}, "run_times": {"relaxation_and_ground_state": ["The learned potential PET-OMat, first guess at the structure, which DFT may not use (10 atoms): 7 s on 4 vCPUs (Intel Xeon).", "r²SCAN single point (10 atoms, 72 k-points, spin-polarised): 2.1 min on 4 vCPUs (AMD EPYC).", "r²SCAN relaxation, 8 runs (spin-polarised): from 11 s (10 atoms, 294 k-points, 4 steps) to 75 s (20 atoms, 150 k-points, 6 steps) on 16 vCPUs (AMD EPYC), summing to 3.1 min.", "r²SCAN single point, 34 runs (10 atoms, spin-polarised): from 11 s to 50 s (both of those: 384 k-points, light settings) on 4 vCPUs (AMD EPYC), summing to 15 min.", "r²SCAN single point, 8 runs (spin-polarised): from 14 s (20 atoms, 192 k-points, light settings) to 21 s (10 atoms, 648 k-points) on 16 vCPUs (AMD EPYC), summing to 2.3 min.", "r²SCAN single point with band energies (10 atoms, 648 k-points, bands at 292 k-points, spin-polarised): 21 s on 16 vCPUs (AMD EPYC).", "r²SCAN single point with density of states (10 atoms, 144 k-points, 1,152-point k-mesh for the density of states, spin-polarised): 17 s on 16 vCPUs (AMD EPYC).", "r²SCAN+SOC single point with density of states (10 atoms, 144 k-points, 1,152-point k-mesh for the density of states): 37 s on 16 vCPUs (AMD EPYC).", "Together these used 2.9 vCPU-hours."]}}